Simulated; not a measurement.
{"formula": "Rb2NaIrO6", "space_group": "Fm-3m", "property": "spin–orbit splittings at the band edges", "method": {"name": "r²SCAN with spin–orbit coupling", "program": "dft", "known_error": "In our tests on 11 semiconductors with no atom heavier than tellurium, r²SCAN's split-off energies were typically 5% under the measured ones (in Carrier and Wei, arXiv:cond-mat/0403409), while its gaps are usually too narrow, and its spin splittings have had only one test against measurement (Sakano et al., arXiv:1205.3005)."}, "notes": ["The bands, and so the gap, were made self-consistent with spin–orbit coupling, with no atom moved.", "The crystal has an inversion, which with time reversal keeps every level twofold, so no band's spins are split."], "caution": "The crystal's structure or ground state is in some doubt; see the notes after the results.", "structure": {"cell": {"a": 8.432}, "sites": [["Rb", "8c", 0.25, 0.25, 0.25], ["Na", "4a", 0, 0, 0], ["Ir", "4b", 0.5, 0.5, 0.5], ["O", "24e", 0.2819, 0, 0]], "relaxed_in": "r²SCAN", "starting_structure": "a calculated one from the Alexandria database"}, "values": {"r²SCAN_gap_without_the_coupling_eV": 0.55, "r²SCAN_gap_with_the_coupling_eV": 0.5, "valence_top_at": "Γ", "conduction_bottom_at": "X", "valence_split_off_energy_eV": 0.019, "valence_spin_splitting_meV": 0, "valence_spin_splitting_coefficient_α_eV_Å": 0, "conduction_spin_splitting_meV": 0, "conduction_spin_splitting_coefficient_α_eV_Å": 0}, "ground_state": {"method": "r²SCAN", "program": "dft", "energy_above_hull_meV_per_atom": 73, "magnetic_order": "none"}, "notes_on_the_results": {"notes": ["Without the coupling, the valence edge at Γ is a threefold level. With it, the edge there is fourfold, counting spins, and a twofold level lies 19 meV lower, which is the split-off energy.", "Without the coupling, the conduction edge isn't a threefold level that lies clear of the other bands, so it gets no split-off energy.", "The remaining notes are on the crystal's structure and ground state.", "In our tests on compounds of Rh, Ir, Pd, Pt or Au with oxygen or a halogen, so narrow a gap in r²SCAN was typically 45 to 65% narrower than HSE06's, which may itself be too wide."]}, "run_times": {"this_property": ["r²SCAN+SOC single point with band energies (10 atoms, 5×5×5 k-mesh, with a search for the band edges over many further k-points): 5 s on 16 vCPUs (Intel Xeon)."]}}